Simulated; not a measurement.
{"material": "amorphous SiO₂/largely crystalline HfO₂ with an oxide layer of 50% Lu and 50% Sc", "family": "dipole layers between amorphous silica and largely crystalline hafnia", "design": {"dopant": "Sc", "codopant": "Lu", "share": 50}, "added_cations_1e14_per_cm2": {"Lu": 3.63, "Sc": 3.63}, "method": "Learned potentials made this structure. NEP89 quenched the two films, and PET-MAD relaxed them, and then, with every mass set to 25 u, melted the middle of the stack at 5000 K, held it at 3200 K for 4.5 ps, cooled it to 1400 K in 9 ps and then to 100 K, and relaxed it. r²SCAN at 500 eV (PAW, Γ point, dipole correction) then relaxed it for up to 12 steps, towards 0.12 eV/Å. Atoms tagged 0 stayed where the potentials put them, and those tagged 2 moved as one body. The undoped stacks' and crystalline oxides' values were calculated beforehand in the DFT code, with the same PAW files. A threshold shift is the vacuum step of a blank, which is the same stack with a layer of HfO₂, less this stack's.", "check_against_measurements": "This method missed its check: for six elements, differences between mean shifts were 0.32 V off, where 0.25 was allowed and predicting no change gives 0.44. That supports a large change's direction, and not its size. The other quantities are unchecked. No measured shift was compared for Lu. Measured with Sc alone, in other stacks: −0.05 V for a whole film of its oxide, with fixed charge taken out (Adachi et al., ECS Transactions 11(4), 157, 2007).", "limits": "There is no silicon channel, gate metal or fixed charge, and the layer was put at the interface by hand. The potentials have no explicit long-range electrostatics. PET-MAD's energies favour large dipoles more than r²SCAN's do, so it probably exaggerates differences between layers. The slab's free faces can set its gap. The melt's height is fixed by an assumed volume for each oxide, which the added thickness mostly repeats.", "note": "This is one small glass. Its step scatters from glass to glass by 0.6 to 1.2 V, depending on the layer, so only the mean of many is a prediction. A state's shares are as the DFT code divides it among the atoms, and another division would give other shares.", "zero_of_the_shifts": "The blank only adds HfO₂ to HfO₂, which should shift nothing, yet its vacuum step lies 0.26 ± 0.05 V from that of the stack with no layer, for an unknown cause. So the zero of these shifts is unsure by about that much, and those from the blank were mostly more negative than the measured ones. This layer's mean shift is negative from the blank and positive from the stack with no layer, so the calculation doesn't show which way it moves a threshold.", "threshold_shift_of_all_cells_V": {"mean": -0.151, "standard_error": 0.079, "cells": 128, "mean_from_the_stack_with_no_layer": 0.113}, "r2SCAN": {"vacuum_step_hafnia_less_silica_eV": -1.738, "slab_gap_eV": 4.02, "highest_filled_state_shares": {"Si": 0.02, "O": 0.92, "Hf": 0.03, "Sc": 0.0, "Lu": 0.03}, "lowest_empty_state_shares": {"Si": 0.01, "O": 0.41, "Hf": 0.58, "Sc": 0.0, "Lu": 0.0}, "threshold_shift_V": 0.258, "largest_force_left_eV_per_angstrom": 0.114, "dopants": {"Lu": {"effective_coordination_number": 4.87, "oxygen_bond_angstrom": 2.173, "share_of_its_oxygens_on_Si": 0.55, "share_of_its_oxygens_on_Hf": 0.8}, "Sc": {"effective_coordination_number": 4.08, "oxygen_bond_angstrom": 2.016, "share_of_its_oxygens_on_Si": 0.64, "share_of_its_oxygens_on_Hf": 0.43}}, "Si_O_Si_bridges": 36, "oxygens_on_one_Si": 25, "O_O_bonds": 0}, "structure_from_the_learned_potentials": {"cell_angstrom": [10.5, 10.5, 29.0], "elements": "Si O Si O O O O O O Si O O Si O O O Si O O O Si O O O Si O O O O O Si O Si Si Si Si Si Si O O O O O Si Si O O O Si O O Si O Si Si O O Si O Si O O O O Si O O O O O Si O O Hf O O O O O O O O Hf Hf O Hf O O Hf O O O O O O O O O Hf Hf Hf Hf Hf Hf Hf O Hf O O O O O Hf Hf Hf Hf O O O Hf O O O Hf O O O Hf O O O O O Hf Hf O O O O Hf O Hf O O O O O Sc Lu O Sc Lu Sc O O Lu O O Lu O O O Sc O", "tags": "00101001100001000111111100000101000011100011011011010110011001000110111021122122111211212121211222121211122111121121221122221122221212211212122111111111111111111111", "positions_angstrom": [[4.132, 8.754, 5.986], [2.688, 8.373, 5.284], [0.778, 3.327, 15.578], [7.721, 10.191, 6.347], [7.341, 8.515, 11.826], [3.812, 10.216, 6.594], [1.936, 1.716, 6.104], [2.786, 0.488, 10.921], [3.575, 7.897, 14.878], [5.612, 3.394, 6.698], [0.353, 2.418, 8.194], [10.269, 0.332, 6.7], [8.254, 7.881, 8.521], [9.528, 2.664, 10.388], [8.756, 3.938, 7.956], [3.432, 5.638, 8.404], [9.342, 2.672, 8.787], [2.169, 3.83, 11.033], [1.437, 6.61, 10.204], [4.352, 2.407, 10.402], [1.827, 10.396, 12.109], [6.927, 2.924, 10.669], [7.381, 0.658, 12.984], [1.805, 3.628, 14.278], [0.407, 1.832, 6.656], [3.043, 1.366, 8.373], [9.001, 9.326, 8.504], [4.945, 4.82, 6.274], [0.233, 7.231, 5.605], [9.822, 7.466, 11.394], [9.237, 6.753, 6.044], [5.059, 10.471, 9.628], [8.638, 3.799, 6.329], [2.546, 6.866, 9.029], [3.883, 5.871, 6.849], [1.753, 7.31, 6.131], [0.94, 7.402, 11.567], [3.95, 9.141, 13.847], [2.556, 6.697, 18.027], [9.83, 2.774, 5.828], [2.514, 5.866, 5.954], [5.71, 3.415, 8.302], [8.075, 3.458, 17.902], [3.699, 3.753, 11.352], [7.04, 8.724, 6.128], [6.258, 7.263, 14.021], [9.707, 3.15, 15.359], [8.46, 1.379, 8.309], [5.665, 3.42, 9.899], [0.761, 1.068, 12.362], [4.424, 7.41, 6.874], [8.257, 7.248, 11.42], [5.634, 8.903, 5.324], [8.575, 4.914, 13.325], [3.478, 3.715, 14.446], [9.16, 6.843, 7.667], [8.917, 5.226, 5.616], [3.796, 0.915, 9.764], [7.696, 7.196, 9.86], [3.354, 1.25, 6.805], [6.888, 8.104, 7.649], [4.862, 4.665, 10.625], [7.098, 3.296, 6.032], [4.581, 2.198, 6.293], [8.854, 0.055, 7.459], [4.774, 8.884, 12.482], [2.652, 10.06, 13.501], [1.863, 7.658, 7.751], [9.674, 3.918, 12.66], [7.461, 3.762, 13.729], [9.106, 6.827, 19.602], [8.114, 7.74, 5.381], [9.133, 1.546, 23.662], [6.876, 1.557, 18.384], [7.974, 5.4, 19.996], [6.324, 1.543, 23.712], [9.134, 5.048, 23.659], [5.227, 8.548, 19.657], [1.394, 3.294, 21.9], [3.89, 8.544, 23.663], [2.809, 1.511, 20.029], [5.673, 3.274, 18.176], [6.963, 9.296, 13.654], [10.428, 10.293, 23.288], [5.377, 1.467, 19.838], [4.242, 3.276, 19.624], [3.884, 1.551, 23.658], [5.223, 5.136, 19.773], [7.762, 1.545, 22.189], [2.903, 10.353, 17.867], [3.925, 6.794, 21.703], [3.673, 7.78, 9.741], [9.14, 8.546, 23.662], [7.933, 5.865, 12.164], [2.722, 5.053, 20.082], [3.881, 5.048, 23.663], [6.323, 5.044, 23.713], [3.919, 3.301, 21.703], [6.708, 8.556, 18.233], [5.178, 6.795, 23.289], [8.872, 7.417, 15.788], [2.513, 5.046, 22.187], [1.74, 1.573, 18.159], [6.658, 5.086, 18.287], [5.398, 6.639, 15.556], [6.644, 3.295, 21.899], [10.431, 6.795, 23.284], [1.073, 4.765, 16.389], [0.382, 0.108, 18.654], [8.263, 1.522, 19.96], [4.111, 2.517, 15.288], [9.17, 3.294, 21.705], [1.537, 4.888, 18.402], [4.005, 6.827, 19.525], [7.761, 5.045, 22.188], [4.128, 10.298, 19.529], [9.173, 10.293, 21.705], [1.075, 5.045, 23.71], [8.699, 8.801, 14.457], [9.297, 10.031, 19.631], [1.074, 1.544, 23.716], [6.33, 8.546, 23.714], [6.648, 10.294, 21.897], [5.174, 3.295, 23.286], [10.315, 5.624, 19.282], [8.275, 6.898, 18.038], [6.649, 6.796, 21.902], [5.181, 10.293, 23.287], [1.398, 10.295, 21.9], [3.924, 10.292, 21.706], [10.227, 8.146, 19.414], [9.174, 6.796, 21.702], [2.721, 8.573, 19.992], [2.517, 8.546, 22.189], [2.51, 1.545, 22.189], [2.967, 3.341, 18.093], [5.523, 10.423, 17.846], [1.4, 6.797, 21.895], [0.577, 3.083, 18.841], [10.424, 3.294, 23.289], [6.88, 8.144, 16.28], [7.766, 8.545, 22.19], [1.081, 8.543, 23.712], [5.38, 6.78, 17.84], [1.362, 6.728, 12.967], [1.332, 1.992, 16.288], [6.672, 5.146, 16.206], [5.009, 0.955, 16.006], [1.816, 6.502, 14.978], [5.12, 9.989, 14.679], [7.967, 2.333, 12.214], [9.289, 3.594, 19.601], [7.798, 3.37, 15.761], [7.95, 8.3, 20.05], [0.335, 7.686, 16.278], [5.337, 8.604, 10.497], [1.332, 8.977, 11.534], [9.057, 5.818, 14.599], [1.412, 8.596, 18.134], [6.826, 1.669, 16.278], [3.783, 5.233, 15.028], [8.014, 10.166, 18.146], [0.566, 2.915, 11.696], [4.035, 3.602, 12.908]]}, "structure_after_r2SCAN": {"cell_angstrom": [10.5, 10.5, 29.0], "elements": "Si O Si O O O O O O Si O O Si O O O Si O O O Si O O O Si O O O O O Si O Si Si Si Si Si Si O O O O O Si Si O O O Si O O Si O Si Si O O Si O Si O O O O Si O O O O O Si O O Hf O O O O O O O O Hf Hf O Hf O O Hf O O O O O O O O O Hf Hf Hf Hf Hf Hf Hf O Hf O O O O O Hf Hf Hf Hf O O O Hf O O O Hf O O O Hf O O O O O Hf Hf O O O O Hf O Hf O O O O O Sc Lu O Sc Lu Sc O O Lu O O Lu O O O Sc O", "tags": "00101001100001000111111100000101000011100011011011010110011001000110111021122122111211212121211222121211122111121121221122221122221212211212122111111111111111111111", "positions_angstrom": [[4.132, 8.754, 5.986], [2.688, 8.373, 5.284], [0.574, 3.47, 15.313], [7.721, 10.191, 6.347], [7.3, 8.67, 11.76], [3.812, 10.216, 6.594], [1.936, 1.716, 6.104], [2.707, 0.661, 10.92], [3.467, 8.059, 14.758], [5.612, 3.394, 6.698], [0.353, 2.418, 8.194], [10.269, 0.332, 6.7], [8.254, 7.881, 8.521], [9.529, 2.686, 10.383], [8.756, 3.938, 7.956], [3.432, 5.638, 8.404], [9.342, 2.672, 8.787], [2.142, 3.928, 10.878], [1.401, 6.667, 10.178], [4.349, 2.478, 10.388], [1.693, 10.528, 12.031], [6.945, 3.006, 10.633], [7.315, 0.774, 12.939], [1.615, 3.729, 14.005], [0.407, 1.832, 6.656], [3.043, 1.366, 8.373], [9.001, 9.326, 8.504], [4.945, 4.82, 6.274], [0.233, 7.231, 5.605], [9.757, 7.577, 11.303], [9.237, 6.753, 6.044], [5.014, 10.531, 9.647], [8.638, 3.799, 6.329], [2.546, 6.866, 9.029], [3.883, 5.871, 6.849], [1.753, 7.31, 6.131], [0.871, 7.536, 11.471], [3.829, 9.294, 13.712], [2.362, 6.901, 17.731], [9.83, 2.774, 5.828], [2.514, 5.866, 5.954], [5.71, 3.415, 8.302], [7.859, 3.642, 17.672], [3.664, 3.854, 11.234], [7.04, 8.724, 6.128], [6.126, 7.372, 13.824], [9.507, 3.266, 15.136], [8.46, 1.379, 8.309], [5.669, 3.478, 9.885], [0.612, 1.183, 12.294], [4.424, 7.41, 6.874], [8.193, 7.382, 11.381], [5.634, 8.903, 5.324], [8.475, 5.03, 13.203], [3.282, 3.868, 14.276], [9.16, 6.843, 7.667], [8.917, 5.226, 5.616], [3.766, 0.989, 9.78], [7.629, 7.238, 9.84], [3.354, 1.25, 6.805], [6.888, 8.104, 7.649], [4.864, 4.744, 10.558], [7.098, 3.296, 6.032], [4.581, 2.198, 6.293], [8.854, 0.055, 7.459], [4.656, 9.021, 12.367], [2.502, 10.178, 13.427], [1.863, 7.658, 7.751], [9.614, 4.102, 12.533], [7.358, 3.87, 13.545], [8.912, 7.047, 19.35], [8.114, 7.74, 5.381], [8.919, 1.768, 23.396], [6.663, 1.763, 18.156], [7.774, 5.618, 19.739], [6.11, 1.766, 23.447], [8.92, 5.271, 23.394], [5.018, 8.745, 19.412], [1.18, 3.517, 21.635], [3.675, 8.767, 23.398], [2.596, 1.726, 19.769], [5.462, 3.485, 17.952], [6.857, 9.451, 13.587], [10.214, 10.515, 23.023], [5.164, 1.677, 19.6], [4.023, 3.494, 19.368], [3.67, 1.773, 23.392], [5.011, 5.357, 19.528], [7.548, 1.768, 21.924], [2.739, 10.591, 17.584], [3.711, 7.016, 21.438], [3.662, 7.788, 9.728], [8.926, 8.769, 23.397], [7.823, 6.009, 12.096], [2.505, 5.277, 19.814], [3.667, 5.271, 23.398], [6.109, 5.266, 23.448], [3.705, 3.524, 21.438], [6.501, 8.776, 17.976], [4.964, 7.017, 23.023], [8.708, 7.541, 15.634], [2.299, 5.269, 21.922], [1.54, 1.783, 17.9], [6.448, 5.285, 18.05], [5.216, 6.796, 15.33], [6.43, 3.518, 21.634], [10.217, 7.018, 23.019], [0.885, 4.903, 16.122], [0.195, 0.316, 18.413], [8.065, 1.732, 19.712], [3.852, 2.682, 15.168], [8.956, 3.516, 21.44], [1.329, 5.099, 18.135], [3.801, 7.037, 19.253], [7.547, 5.268, 21.923], [3.924, 10.503, 19.282], [8.959, 10.516, 21.439], [0.861, 5.268, 23.445], [8.612, 8.916, 14.302], [9.094, 10.256, 19.369], [0.86, 1.766, 23.451], [6.116, 8.769, 23.449], [6.434, 10.517, 21.631], [4.96, 3.518, 23.021], [10.112, 5.838, 19.021], [8.086, 7.109, 17.791], [6.435, 7.019, 21.637], [4.967, 10.516, 23.022], [1.183, 10.518, 21.635], [3.71, 10.514, 21.44], [10.025, 8.366, 19.161], [8.96, 7.019, 21.437], [2.509, 8.793, 19.72], [2.302, 8.769, 21.923], [2.296, 1.768, 21.924], [2.761, 3.563, 17.838], [5.334, 10.599, 17.646], [1.186, 7.019, 21.629], [0.373, 3.296, 18.573], [10.21, 3.516, 23.024], [6.696, 8.358, 16.026], [7.552, 8.768, 21.924], [0.867, 8.766, 23.446], [5.195, 6.988, 17.596], [1.278, 6.901, 12.888], [1.136, 2.147, 16.035], [6.487, 5.305, 15.989], [4.743, 1.111, 15.847], [1.683, 6.704, 14.889], [4.974, 10.163, 14.541], [8.017, 2.388, 12.129], [9.091, 3.801, 19.346], [7.583, 3.517, 15.555], [7.745, 8.518, 19.785], [0.158, 7.847, 16.132], [5.338, 8.643, 10.432], [1.247, 9.114, 11.396], [8.918, 5.926, 14.497], [1.21, 8.824, 17.877], [6.571, 1.846, 16.078], [3.569, 5.38, 14.862], [7.824, 10.379, 17.887], [0.568, 3.069, 11.686], [3.95, 3.735, 12.8]]}, "run_times": ["melt and quench of 2 cells with the learned potential PET-MAD, 64 runs (164 atoms): 2,068 to 5,318 s each on 4 vCPUs (AMD EPYC, Intel Xeon).", "r²SCAN relaxation, 128 runs (164 atoms): 130 to 958 s each on 16 vCPUs (AMD EPYC, Intel Xeon).", "HSE06 single point, 4 runs (164 atoms): 495 to 709 s each on 16 vCPUs (AMD EPYC)."]}